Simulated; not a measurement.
{"formula": "TmPaS4", "space_group": "P2/m", "property": "effective masses", "method": {"name": "r²SCAN+rVV10 without spin–orbit coupling or phonons, as the bare bands' conductivity masses, averaged over each edge's carriers at 300 K", "program": "Our DFT code and BoltzTraP2 26.3.1"}, "notes": ["The layers lie in the ab plane.", "A carrier's mass is the harmonic mean over directions.", "The distance to the next band is the least at one k-point, among the states within 0.1 eV of the edge.", "Real 4f levels, which are left out, can lie within the gap, and then take the place of a band edge.", "In reality an actinide's 5f bands are much changed by spin–orbit coupling and by correlation, which are left out, so the figures for any edge that is made of them are only a rough guide.", "Coordinates of k are in the reciprocal axes of the conventional cell.", "The remaining notes are on the crystal's structure and ground state.", "Few compounds of Pa have been made, so a missing competing phase is likelier than usual.", "Tm is calculated as trivalent, with its 4f electrons held in the core, so their moment and levels are left out. Its PAW file is pslibrary's, regenerated with an added f projector that was set by agreement with VASP.", "Tm's empty 4f level may really lie below the conduction band, and narrow the gap.", "The gap in r²SCAN+rVV10 is typically 20 to 30% too narrow, by our tests.", "With spin–orbit coupling a gap in r²SCAN+rVV10 is usually too narrow, so it needn't be nearer the real one than the gap without.", "The ground state's values with spin–orbit coupling are our DFT code's without it, plus the changes that VASP finds in r²SCAN, since our DFT code can't add it with our PAW files that hold 4f electrons in the core."], "caution": "Some of these results are doubtful; see the notes after them.", "values": {"electron_mass_mₑ": 5.2, "electron_masses_by_direction_mₑ": {"along b": 3.1, "at 14° from the normal to the bc plane": 5.3, "at 14° from c": 15}, "electron_mass_within_layers_mₑ": 4.2, "electron_density_of_states_mass_mₑ": 10, "effective_density_of_conduction_states_at_300_K_per_cm3": 8.2e+20, "conduction_bottom_at": "zone-boundary point k = (0, 0.5, 0)", "distance_to_the_next_conduction_band_eV": 0.0, "hole_mass_mₑ": 1.0, "hole_masses_by_direction_mₑ": {"at 6° from [10−1]": 0.57, "along b": 1.2, "at 12° from [101]": 3.4}, "hole_mass_within_layers_mₑ": 0.87, "hole_density_of_states_mass_mₑ": 1.7, "effective_density_of_valence_states_at_300_K_per_cm3": 5.7e+19, "valence_top_at": "zone-boundary point k = (0.5, 0, 0)", "distance_to_the_next_valence_band_eV": 0.5}, "structure": {"cell": {"a": 6.797, "b": 4.027, "c": 6.145, "beta": 110.75}, "sites": [["Tm", "1a", 0, 0, 0], ["Pa", "1e", 0.5, 0.5, 0], ["S", "2m", 0.2635, 0, 0.7584], ["S", "2n", 0.2483, 0.5, 0.2354]], "relaxed_in": "r²SCAN+rVV10", "starting_structure": "a calculated one from the Alexandria database"}, "ground_state": {"method": "r²SCAN+rVV10", "program": "our DFT code", "energy_above_hull_meV_per_atom": 45, "magnetic_order_without_4f_moments": "none"}, "notes_on_the_results": {"notes": ["HSE06 puts the conduction bottom at zone-boundary point k = (0, 0.5, 0.5), so the electrons' masses may differ from these.", "The remaining notes are on the crystal's structure and ground state.", "The ground state's band edges weren't searched for again with spin–orbit coupling, so its gap with that may be too wide."], "on_the_method": {"known_error": "We have no test on bands as narrow as its electrons', whose masses depend strongly on the functional, and whose real carriers often hop as small polarons."}}, "run_times": {"this_property": ["Our DFT code, r²SCAN+rVV10 single point with band energies (6 atoms, 54 k-points, bands at 100 k-points): 22 s on 4 vCPUs (Intel Xeon).", "Our DFT code, r²SCAN+rVV10 single point with band energies, 4 runs (6 atoms, 54 k-points): from 10 s (bands at 285 k-points) to 13 s (bands at 320 k-points) on 16 vCPUs, summing to 45 s.", "BoltzTraP2, band interpolation and Boltzmann transport (6 atoms, 6 bands, 613 irreducible k-points): 7 s on 4 vCPUs (AMD EPYC).", "Together these used 14 vCPU-minutes."]}}